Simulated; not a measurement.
{"formula": "UAs2", "space_group": "P4/nmm", "property": "relaxed structure and ground state", "method": {"name": "BEEF-vdW", "program": "VASP 6.6.1", "in_general": "The crystal is relaxed with density functional theory in VASP, a plane-wave PAW code, using BEEF-vdW, a nonlocal van der Waals functional that was trained on molecules, solids and surfaces, with spin. DFT starts from a learned potential's guess (PET-MAD or PET-OMat) where that lies near the starting structure, and from the starting structure too where the guess goes far. A few collinear magnetic orders are tried wherever a moment survives, and the relaxation keeps the starting symmetry unless such an order lowers it. All this is at 0 K, for perfectly ordered crystals, without zero-point energy, spin–orbit coupling or a Hubbard U. VASP gives the energies, forces and stresses, and our own optimiser moves the atoms and the cell, with the stress corrected for the finite cutoff.", "caveats": ["The moments on uranium are the spins alone, without the orbital moment, which opposes the spin and is usually as large or larger. The real moments on uranium, and their order, may be quite different, and in many such metals they vanish.", "Spin–orbit coupling, which is left out, splits the 5f bands of uranium, and DFT can miss strong correlation in them, so the real states at the Fermi level may be quite different."]}, "notes": ["The moments on uranium are the spins alone, without the orbital moment, which opposes the spin and is usually as large or larger. The real moments on uranium, and their order, may be quite different, and in many such metals they vanish.", "Uranium has no stable isotope, so this crystal is radioactive."], "caution": "Some of these results are doubtful; see the notes after them.", "structure": {"origin_choice": 2, "cell": {"a": 4.014, "c": 8.232}, "sites": [["U", "2c", 0.25, 0.25, 0.2824], ["As", "2a", 0.75, 0.25, 0], ["As", "2c", 0.25, 0.25, 0.6407]], "relaxed_in": "BEEF-vdW", "starting_structure": "a measured one from the Crystallography Open Database", "before_relaxation": {"space_group": "P4/nmm", "origin_choice": 2, "cell": {"a": 3.954, "c": 8.116}, "sites": [["U", "2c", 0.25, 0.25, 0.2827], ["As", "2a", 0.75, 0.25, 0], ["As", "2c", 0.25, 0.25, 0.641]]}}, "values": {"volume_Å3_per_atom": 22.11, "density_g_per_cm3": 9.71, "formation_energy_eV_per_atom": -0.69, "band_gap_eV": 0.0, "magnetic_order": "antiferromagnetic", "net_spin_moment_μB_per_formula_unit": 0.0, "largest_atomic_spin_moment_μB": 1.9}, "measured": ["Measured at an unlisted temperature: a = 3.954 Å and c = 8.116 Å (Journal de Physique (Paris) 26, 561, 1965; COD 1541347). The relaxed volume is 4.5% larger. In the measured cell, the relaxed fractional coordinates put every atom within 0.01 Å of its measured place."], "notes_on_the_results": {"notes": ["Relaxed UAs₂: space group P4/nmm, 6 atoms in the primitive cell, 22.11 Å³ per atom, 9.71 g/cm³", "Neighbours: U has 9 As (4 at 2.91, 1 at 2.95 and 4 at 3.07 Å). As1 has 4 As at 2.84 Å and 4 U at 3.07 Å. As2 has 5 U (4 at 2.91 and 1 at 2.95 Å).", "Formation energy: −0.690 eV per atom, from α-U (space group Cmcm) and grey As (space group R-3m).", "Magnetism: antiferromagnetic, with no net moment. Spins are opposed in half of the U–U pairs at 4.01 Å and in half at 4.57 Å. The spins form (100) layers 2.0 Å apart, two up and two down. The moments within atomic spheres, whose radii are about 0.4 of each atom's shortest bond and so grow with it, are U ±1.90 μB.", "This is the lowest state found from seven collinear starts. On the structure to which parallel spins first relaxed, rougher runs with fewer k-points give the states these energies in meV per U, by the share of U–U pairs that are opposed: this order (half at 4.00 Å, half at 4.53 Å and half at 5.45 Å), −9.1; none at 4.00 Å, none at 4.53 Å and all at 5.45 Å, −6.1; parallel, 0; none at 4.00 Å, all at 4.53 Å and none at 5.45 Å, +1.3; all at 4.00 Å, half at 4.53 Å and half at 5.45 Å, +25. With each relaxed and with the full k-points, this state lies 10.8 meV per U below parallel spins. The list leaves out further states, from +4.2 up.", "Parallel spins gain 11.4 meV per U by a distortion that changes the crystal's symmetry, to which an opposed order led, and the comparison allows for that. Much of that gain may come from another filling of the f orbitals, and not from the atoms' moves.", "This order strains the crystal by up to 1.5% and shifts atoms by up to 0.02 Å, which is averaged out in the structure above.", "Band gap (BEEF-vdW): none, so it is a metal. The density of states at the Fermi level, averaged over about 0.1 eV, is 0.71 per eV per atom. Spin–orbit coupling, which is left out, splits the 5f bands of uranium, and DFT can miss strong correlation in them, so the real states at the Fermi level may be quite different."]}, "run_times": {"this_calculation": ["VASP, BEEF-vdW single point, 14 runs: from 45 s (6 atoms, 192 k-points, light settings) to 18 min (12 atoms, 192 k-points, spin-polarised) on 16 vCPUs, summing to 58 min.", "The learned potential PET-OMat, finite-difference Hessian to precondition DFT's relaxation, 6 runs: from 8 s (6 atoms) to 11 s (12 atoms) on 4 vCPUs (AMD EPYC), summing to 57 s.", "VASP, BEEF-vdW relaxation, 6 runs (spin-polarised): from 3.6 min (6 atoms, 144 k-points, 3 steps) to 36 min (12 atoms, 192 k-points, 3 steps) on 16 vCPUs, summing to 1.9 h.", "VASP, BEEF-vdW single point with band energies (12 atoms, 192 k-points, bands at 138 k-points, spin-polarised): 24 min on 16 vCPUs (AMD EPYC).", "Together these used 52 vCPU-hours."]}}